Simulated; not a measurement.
{"formula": "Mg(NO3)2", "space_group": "Pa-3", "property": "Seebeck coefficient against doping and temperature", "of": {"carriers": "holes"}, "method": {"name": "Boltzmann equation at a constant relaxation time, on r²SCAN's bands with spin–orbit coupling", "program": "The DFT code and BoltzTraP2 26.3.1", "known_error": "In our only tests with gaps over 1 eV in r²SCAN, on three oxides and TiCoSb, whose gaps reach 2.2 eV, it fell short of all 14 measured coefficients, typically by a third."}, "notes": ["BoltzTraP2 interpolated the bands from 11 k-points that symmetry leaves distinct, and misses further points near the edges by about 3 meV.", "Each mass is that of one parabolic band with as many holes and the same conductivity or Seebeck coefficient.", "While one sign of carrier conducts, the coefficient depends on how the relaxation time changes with energy, and not on its length. The second set of values has scattering in proportion to the density of states, which in doped crystals missed measurements by more, nearly always falling short, and sometimes had the wrong sign.", "Doping only moves the Fermi level in the static crystal's bands, which is crude at 10²¹ per cm³. Phonon drag and polarons are left out, and whether the crystal can be so doped or so heated isn't calculated.", "The remaining notes are on the crystal's structure and ground state.", "The gap in r²SCAN is typically 20 to 30% too narrow, by our tests."], "caution": "Some of these results are doubtful; see the notes after them.", "values": {"net_doping_per_cm3": [1e+18, 1e+19, 1e+20, 1e+21], "seebeck_coefficient_microvolt_per_K": {"300 K": [902, 704, 505, 305], "600 K": [955, 756, 558, 359], "900 K": [968, 770, 571, 372]}, "seebeck_coefficient_with_scattering_by_density_of_states_microvolt_per_K": {"300 K": [952, 755, 556, 357], "600 K": [1028, 832, 634, 435], "900 K": [1048, 850, 652, 452]}, "conductivity_over_relaxation_time_1e18_per_ohm_m_s": {"300 K": [0.00045, 0.0045, 0.045, 0.44], "600 K": [0.00044, 0.0044, 0.044, 0.44], "900 K": [0.00046, 0.0046, 0.046, 0.46]}, "fermi_level_below_the_valence_band_top_eV": {"300 K": [-0.24, -0.18, -0.12, -0.06], "600 K": [-0.49, -0.37, -0.25, -0.13], "900 K": [-0.75, -0.57, -0.39, -0.21]}, "conductivity_mass_in_electron_masses": {"300 K": [63, 63, 63, 63], "600 K": [64, 64, 64, 64], "900 K": [61, 61, 61, 61]}, "seebeck_mass_in_electron_masses": {"300 K": [24, 24, 24, 23], "600 K": [18, 18, 18, 18], "900 K": [13, 13, 13, 13]}, "highest_power_factor_over_relaxation_time_1e10_W_per_m_K2_s": {"300 K": 4.1, "600 K": 5.7, "900 K": 6.4}, "doping_at_that_power_factor_per_cm3": {"300 K": 1e+21, "600 K": 1e+21, "900 K": 1e+21}, "seebeck_coefficient_at_that_power_factor_microvolt_per_K": {"300 K": 305, "600 K": 359, "900 K": 372}, "gap_of_these_bands_eV": 4.42}, "structure": {"cell": {"a": 7.552}, "sites": [["Mg", "4a", 0, 0, 0], ["N", "8c", 0.3227, 0.3227, 0.3227], ["O", "24d", 0.0617, 0.705, 0.3243]], "relaxed_in": "r²SCAN", "starting_structure": "a calculated one from the Materials Project"}, "ground_state": {"method": "r²SCAN", "program": "dft", "energy_above_hull_meV_per_atom": 0, "magnetic_order": "none"}, "notes_on_the_results": {"notes": ["The holes are so heavy that they may hop rather than move in bands, which the calculation assumes.", "The bands have a gap of 4.42 eV, against a gap of 4.42 eV without spin–orbit coupling.", "Within 0.3 eV of their top, the valence bands have maxima at X (one valley, shared by 2 bands), at Γ (one valley), at M (3 valleys, 0.03 eV lower), at X (3 valleys, 0.08 eV lower) and further off at other points. Valleys with a barrier of under 15 meV between them count as one.", "The highest power factor is sought among the dopings of 10¹⁷ to 10²¹ per cm³ that give the coefficient the carriers' own sign, and leave the Fermi level within 0.5 eV of the gap. At 300, 600 and 900 K it is still rising at one of those limits.", "The remaining notes are on the crystal's structure and ground state.", "An estimate puts this formula's other structure higher. It rests on a stored DFT result in the DFT code's r²SCAN+rVV10, shifted by a fit to the scale of the DFT code's r²SCAN. Only the shift depends on a structure that a learned potential relaxed."]}, "run_times": {"this_property": ["r²SCAN+SOC single point with band energies, 2 runs (36 atoms, 3×3×3 k-mesh): 21 s (bands at 11 k-points) and 45 s (bands at 32 k-points) on 16 vCPUs (Intel Xeon).", "BoltzTraP2, band interpolation and Boltzmann transport (36 atoms, 28 bands, 11 irreducible k-points): 5 s on 4 vCPUs (AMD EPYC).", "BoltzTraP2, band interpolation and search for valleys (36 atoms, 28 bands, 11 irreducible k-points): 2 s on 4 vCPUs (AMD EPYC).", "Together these used 18 vCPU-minutes."]}}